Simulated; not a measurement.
{"material": "amorphous SiO₂/largely crystalline HfO₂ with an oxide layer of 75% Sr and 25% Ge", "family": "dipole layers between amorphous silica and largely crystalline hafnia", "design": {"dopant": "Ge", "codopant": "Sr", "share": 75}, "added_cations_1e14_per_cm2": {"Ge": 1.81, "Sr": 5.44}, "method": "Learned potentials made this structure. NEP89 quenched the two films, and PET-MAD relaxed them, and then, with every mass set to 25 u, melted the middle of the stack at 5000 K, held it at 3200 K for 4.5 ps, cooled it to 1400 K in 9 ps and then to 100 K, and relaxed it. r²SCAN at 500 eV (PAW, Γ point, dipole correction) then relaxed it for up to 12 steps, towards 0.12 eV/Å. Atoms tagged 0 stayed where the potentials put them, and those tagged 2 moved as one body. The undoped stacks' and crystalline oxides' values were calculated beforehand in the DFT code, with the same PAW files. A threshold shift is the vacuum step of a blank, which is the same stack with a layer of HfO₂, less this stack's.", "check_against_measurements": "This method missed its check: for six elements, differences between mean shifts were 0.32 V off, where 0.25 was allowed and predicting no change gives 0.44. That supports a large change's direction, and not its size. The other quantities are unchecked. No measured shift was compared for Ge. Measured with Sr alone, in other stacks: the most negative of five caps of unknown dose (Kirsch et al., Applied Physics Letters, 2008), whose shifts were 0.25 to 0.6 V in size (Sivasubramani et al., VLSI Symposium 2007).", "limits": "There is no silicon channel, gate metal or fixed charge, and the layer was put at the interface by hand. The potentials have no explicit long-range electrostatics. PET-MAD's energies favour large dipoles more than r²SCAN's do, so it probably exaggerates differences between layers. The slab's free faces can set its gap. The melt's height is fixed by an assumed volume for each oxide, which the added thickness mostly repeats.", "note": "This is one small glass. Its step scatters from glass to glass by 0.6 to 1.2 V, depending on the layer, so only the mean of many is a prediction. A state's shares are as the DFT code divides it among the atoms, and another division would give other shares.", "zero_of_the_shifts": "The blank only adds HfO₂ to HfO₂, which should shift nothing, yet its vacuum step lies 0.26 ± 0.05 V from that of the stack with no layer, for an unknown cause. So the zero of these shifts is unsure by about that much, and those from the blank were mostly more negative than the measured ones.", "threshold_shift_of_all_cells_V": {"mean": -0.923, "standard_error": 0.083, "cells": 128, "mean_from_the_stack_with_no_layer": -0.659}, "r2SCAN": {"vacuum_step_hafnia_less_silica_eV": -0.73, "slab_gap_eV": 3.809, "highest_filled_state_shares": {"O": 0.95, "Si": 0.0, "Hf": 0.05, "Sr": 0.0, "Ge": 0.0}, "lowest_empty_state_shares": {"O": 0.6, "Si": 0.08, "Hf": 0.04, "Sr": 0.06, "Ge": 0.22}, "threshold_shift_V": -1.176, "largest_force_left_eV_per_angstrom": 0.084, "dopants": {"Ge": {"effective_coordination_number": 3.87, "oxygen_bond_angstrom": 1.768, "share_of_its_oxygens_on_Si": 0.62, "share_of_its_oxygens_on_Hf": 0.25}, "Sr": {"effective_coordination_number": 5.59, "oxygen_bond_angstrom": 2.559, "share_of_its_oxygens_on_Si": 0.6, "share_of_its_oxygens_on_Hf": 0.4}}, "Si_O_Si_bridges": 42, "oxygens_on_one_Si": 12, "O_O_bonds": 0}, "structure_from_the_learned_potentials": {"cell_angstrom": [10.5, 10.5, 29.0], "elements": "O O O O O Si O Si O O O O Si O Si O Si O Si O O O O Si O Si Si Si O Si O O O Si O Si Si O Si Si O O Si O O Si O Si O O O O O O O Si Si O O O O Si O O O O O O Si O O Si O Hf O O O O Hf Hf O O Hf O O Hf O O Hf O Hf O O O O O Hf O Hf O O O O O O O Hf O O O Hf Hf Hf O O Hf O Hf Hf O O O Hf Hf Hf O O O O O O Hf Hf Hf O O Hf O O O O O O Hf Sr O Sr Ge O O O Sr O Ge O Sr O O Sr O Sr O", "tags": "000101110101011001100000000101101110000000101101110011000101111110111101122221211211221121212222121122221221211221121212221111222112111211111212111111111111111111", "positions_angstrom": [[1.98, 3.914, 8.01], [7.871, 2.614, 8.128], [5.545, 5.747, 6.632], [5.527, 8.143, 10.622], [4.013, 0.08, 6.052], [1.142, 1.211, 14.691], [3.388, 5.914, 9.8], [0.672, 5.801, 11.518], [9.98, 6.447, 5.25], [0.209, 10.33, 14.263], [4.756, 4.007, 8.399], [7.032, 0.998, 12.192], [0.583, 4.335, 8.739], [7.203, 9.842, 9.954], [5.103, 8.009, 12.187], [0.914, 9.46, 8.989], [7.845, 2.907, 6.513], [1.661, 0.899, 16.179], [2.354, 10.074, 9.509], [8.814, 4.104, 5.991], [8.344, 1.584, 5.677], [6.611, 7.559, 8.309], [1.002, 4.284, 5.596], [5.262, 9.753, 6.668], [1.362, 9.98, 6.475], [8.335, 0.04, 6.2], [10.143, 5.045, 6.09], [9.385, 9.564, 13.672], [5.351, 8.254, 6.044], [8.675, 4.519, 11.76], [0.817, 4.764, 10.245], [2.798, 0.661, 8.303], [1.421, 5.137, 12.736], [8.004, 0.173, 11.119], [0.18, 2.524, 14.79], [9.176, 7.733, 5.888], [5.084, 4.227, 6.83], [10.095, 8.07, 7.185], [2.203, 3.553, 6.422], [0.196, 9.522, 7.54], [6.27, 3.27, 6.262], [4.989, 9.603, 8.255], [5.832, 5.147, 12.464], [9.394, 0.018, 7.455], [8.847, 1.306, 10.317], [4.252, 4.473, 9.925], [2.123, 1.965, 6.117], [2.867, 7.265, 10.545], [9.048, 9.844, 12.086], [5.516, 4.983, 10.887], [6.756, 10.362, 6.539], [8.835, 9.25, 5.271], [3.57, 7.398, 12.053], [5.915, 6.764, 12.895], [10.26, 2.956, 8.912], [2.582, 0.539, 6.704], [6.294, 7.138, 6.761], [3.103, 8.602, 9.681], [7.734, 7.048, 6.08], [9.537, 5.885, 11.689], [8.293, 3.911, 10.324], [9.506, 3.39, 14.167], [7.385, 4.692, 12.682], [1.283, 7.18, 10.945], [2.437, 0.361, 10.877], [10.331, 5.324, 7.693], [3.555, 3.28, 10.704], [9.591, 3.365, 12.523], [8.769, 2.651, 9.428], [4.943, 4.404, 13.556], [3.7, 4.014, 6.013], [6.077, 8.805, 9.262], [5.671, 1.48, 14.687], [1.644, 7.346, 22.222], [5.142, 0.663, 23.75], [10.394, 0.976, 21.924], [5.141, 3.47, 23.688], [5.129, 4.87, 19.683], [8.645, 2.096, 22.217], [5.129, 1.078, 18.484], [5.148, 10.155, 19.908], [1.642, 0.663, 23.745], [3.38, 3.77, 19.587], [6.792, 7.699, 18.017], [5.145, 8.723, 23.696], [5.145, 7.347, 22.227], [9.461, 4.92, 14.654], [1.632, 10.144, 19.7], [3.395, 10.012, 23.322], [1.662, 7.614, 20.124], [10.396, 10.014, 23.32], [8.593, 2.338, 20.056], [3.393, 0.977, 21.93], [8.644, 5.91, 23.747], [5.139, 5.909, 23.75], [6.898, 8.755, 21.745], [1.65, 1.187, 18.29], [10.394, 6.229, 21.928], [8.631, 1.076, 18.474], [1.074, 6.79, 15.474], [1.642, 5.91, 23.743], [3.393, 6.23, 21.927], [1.64, 3.47, 23.683], [6.893, 6.231, 21.935], [10.336, 2.381, 18.124], [3.387, 3.5, 21.733], [10.391, 4.759, 23.312], [8.614, 10.143, 19.886], [10.393, 8.75, 21.742], [8.603, 4.869, 19.804], [10.356, 3.768, 19.596], [3.39, 4.76, 23.314], [5.142, 2.095, 22.221], [1.652, 2.36, 20.012], [5.088, 6.271, 16.128], [6.895, 10.013, 23.326], [8.079, 10.2, 14.495], [1.642, 2.095, 22.214], [6.848, 8.975, 19.581], [1.647, 8.721, 23.691], [8.642, 3.471, 23.686], [10.389, 3.501, 21.729], [1.602, 6.306, 18.541], [5.058, 6.346, 18.133], [10.378, 9.042, 19.619], [10.301, 10.395, 17.983], [6.892, 3.504, 21.735], [6.894, 0.981, 21.936], [8.645, 8.722, 23.699], [1.61, 4.872, 19.957], [3.46, 2.394, 18.094], [6.892, 4.76, 23.319], [6.867, 3.788, 19.558], [3.4, 8.993, 19.594], [8.62, 7.61, 19.98], [8.648, 0.664, 23.747], [8.607, 6.362, 18.31], [3.246, 5.166, 18.031], [6.917, 5.146, 17.932], [5.086, 7.622, 19.978], [10.389, 5.217, 18.078], [3.402, 8.753, 21.74], [8.108, 2.612, 14.562], [8.645, 7.349, 22.228], [3.094, 5.828, 14.27], [8.626, 6.834, 16.261], [1.456, 2.521, 11.431], [7.177, 1.165, 13.996], [0.05, 7.731, 18.109], [2.217, 1.48, 13.567], [6.878, 10.435, 18.026], [1.477, 8.99, 16.45], [3.463, 10.39, 18.012], [9.901, 6.582, 15.116], [9.434, 7.972, 13.999], [6.604, 8.055, 15.393], [3.186, 7.702, 18.009], [5.235, 9.27, 13.127], [6.166, 3.902, 15.74], [5.164, 2.346, 20.073], [4.29, 1.051, 12.476], [6.839, 2.429, 18.003]]}, "structure_after_r2SCAN": {"cell_angstrom": [10.5, 10.5, 29.0], "elements": "O O O O O Si O Si O O O O Si O Si O Si O Si O O O O Si O Si Si Si O Si O O O Si O Si Si O Si Si O O Si O O Si O Si O O O O O O O Si Si O O O O Si O O O O O O Si O O Si O Hf O O O O Hf Hf O O Hf O O Hf O O Hf O Hf O O O O O Hf O Hf O O O O O O O Hf O O O Hf Hf Hf O O Hf O Hf Hf O O O Hf Hf Hf O O O O O O Hf Hf Hf O O Hf O O O O O O Hf Sr O Sr Ge O O O Sr O Ge O Sr O O Sr O Sr O", "tags": "000101110101011001100000000101101110000000101101110011000101111110111101122221211211221121212222121122221221211221121212221111222112111211111212111111111111111111", "positions_angstrom": [[1.98, 3.914, 8.01], [7.871, 2.614, 8.128], [5.545, 5.747, 6.632], [5.536, 8.289, 10.618], [4.013, 0.08, 6.052], [1.104, 1.301, 14.328], [3.262, 5.856, 9.7], [0.556, 5.844, 11.489], [9.98, 6.447, 5.25], [0.089, 10.62, 13.683], [4.756, 4.007, 8.399], [7.065, 0.892, 12.022], [0.583, 4.335, 8.739], [7.265, 9.859, 9.736], [4.982, 8.024, 12.119], [0.914, 9.46, 8.989], [7.845, 2.907, 6.513], [1.404, 0.774, 15.787], [2.389, 10.005, 9.458], [8.814, 4.104, 5.991], [8.344, 1.584, 5.677], [6.611, 7.559, 8.309], [1.002, 4.284, 5.596], [5.262, 9.753, 6.668], [1.362, 9.98, 6.475], [8.335, 0.04, 6.2], [10.143, 5.045, 6.09], [9.402, 9.53, 13.429], [5.351, 8.254, 6.044], [8.561, 4.536, 11.684], [0.767, 4.743, 10.262], [2.798, 0.661, 8.303], [1.226, 5.286, 12.792], [8.041, 0.094, 10.949], [0.366, 2.753, 14.538], [9.176, 7.733, 5.888], [5.084, 4.227, 6.83], [10.095, 8.07, 7.185], [2.203, 3.553, 6.422], [0.196, 9.522, 7.54], [6.27, 3.27, 6.262], [4.989, 9.603, 8.255], [5.698, 5.185, 12.366], [9.394, 0.018, 7.455], [8.924, 1.28, 10.27], [4.174, 4.468, 9.874], [2.123, 1.965, 6.117], [2.772, 7.222, 10.436], [8.98, 9.605, 11.848], [5.427, 5.041, 10.785], [6.756, 10.362, 6.539], [8.835, 9.25, 5.271], [3.498, 7.398, 11.891], [5.857, 6.788, 12.773], [10.26, 2.956, 8.912], [2.582, 0.539, 6.704], [6.294, 7.138, 6.761], [3.082, 8.508, 9.51], [7.734, 7.048, 6.08], [9.402, 5.915, 11.593], [8.203, 3.902, 10.254], [9.505, 3.363, 14.002], [7.245, 4.643, 12.601], [1.184, 7.179, 10.824], [2.504, 0.252, 10.84], [10.331, 5.324, 7.693], [3.51, 3.246, 10.644], [9.52, 3.372, 12.366], [8.768, 2.646, 9.419], [4.793, 4.377, 13.387], [3.7, 4.014, 6.013], [6.088, 8.818, 9.223], [5.713, 1.487, 14.432], [1.128, 7.317, 21.676], [4.626, 0.634, 23.203], [9.878, 0.948, 21.377], [4.624, 3.441, 23.141], [4.604, 4.818, 19.152], [8.129, 2.067, 21.67], [4.639, 1.028, 17.944], [4.67, 10.134, 19.388], [1.126, 0.634, 23.198], [2.862, 3.721, 19.028], [6.32, 7.648, 17.562], [4.629, 8.694, 23.149], [4.629, 7.318, 21.68], [9.218, 4.851, 14.51], [1.159, 10.101, 19.21], [2.879, 9.983, 22.775], [1.145, 7.565, 19.543], [9.879, 9.985, 22.773], [8.092, 2.308, 19.508], [2.877, 0.949, 21.383], [8.128, 5.882, 23.2], [4.623, 5.881, 23.203], [6.382, 8.726, 21.198], [1.132, 1.112, 17.827], [9.877, 6.201, 21.381], [8.144, 1.044, 17.926], [0.828, 6.445, 15.618], [1.126, 5.881, 23.196], [2.877, 6.201, 21.38], [1.124, 3.441, 23.136], [6.377, 6.202, 21.388], [9.847, 2.355, 17.582], [2.871, 3.471, 21.186], [9.875, 4.73, 22.765], [8.118, 10.122, 19.331], [9.877, 8.721, 21.195], [8.095, 4.849, 19.342], [9.845, 3.74, 19.059], [2.874, 4.731, 22.767], [4.626, 2.067, 21.674], [1.137, 2.332, 19.494], [4.669, 6.275, 15.692], [6.379, 9.984, 22.779], [8.057, 10.035, 14.271], [1.126, 2.066, 21.667], [6.362, 8.975, 19.072], [1.131, 8.692, 23.144], [8.126, 3.443, 23.139], [9.872, 3.472, 21.182], [1.081, 6.262, 17.889], [4.56, 6.3, 17.66], [9.9, 9.003, 19.07], [9.843, 10.38, 17.469], [6.376, 3.475, 21.188], [6.378, 0.952, 21.389], [8.129, 8.693, 23.152], [1.107, 4.83, 19.326], [2.952, 2.32, 17.573], [6.376, 4.732, 22.772], [6.369, 3.738, 19.049], [2.92, 8.935, 19.08], [8.139, 7.603, 19.483], [8.132, 0.635, 23.2], [8.095, 6.341, 17.869], [2.757, 5.074, 17.4], [6.452, 5.115, 17.465], [4.587, 7.591, 19.464], [9.808, 5.176, 17.548], [2.886, 8.725, 21.193], [8.262, 2.379, 14.432], [8.129, 7.32, 21.681], [2.742, 5.023, 14.624], [8.169, 6.81, 15.767], [1.394, 2.386, 11.182], [7.216, 1.047, 13.814], [-0.473, 7.722, 17.548], [2.295, 1.614, 13.344], [6.382, 10.378, 17.453], [1.341, 8.882, 15.85], [3.018, 10.285, 17.501], [9.694, 6.501, 15.014], [9.869, 8.074, 13.988], [6.174, 8.167, 15.135], [2.747, 7.63, 17.498], [5.061, 9.266, 13.098], [6.32, 3.964, 15.308], [4.671, 2.309, 19.522], [4.35, 1.147, 12.261], [6.386, 2.402, 17.47]]}, "run_times": ["melt and quench of 2 cells with the learned potential PET-MAD, 64 runs (162 atoms): 2,434 to 6,188 s each on 4 vCPUs (AMD EPYC, Intel Xeon).", "r²SCAN relaxation, 128 runs (162 atoms): 106 to 1,242 s each on 16 vCPUs (AMD EPYC, Intel Xeon).", "HSE06 single point, 4 runs (162 atoms): 413 to 866 s each on 16 vCPUs (AMD EPYC, Intel Xeon)."]}